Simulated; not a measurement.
{"formula": "Cu2MnS3", "space_group": "Cmc2_1", "property": "magnetic ground state among collinear orders", "method": {"name": "r²SCAN", "program": "dft", "known_error": "On metals of V to Ni other than oxides and halides in our tests, it told rightly whether a magnet has a net moment or is an antiferromagnet in 82 of 96, made strong magnets' net moments 14% too large on average, and gave moments to 13 of 22 that have no magnetic order. Its competing phases and elements may have used any of our builds. Put on one zero, their energies agreed within 0.13 meV per atom in nine of ten, but about one magnetic run in fifty ended in another state."}, "notes": ["The moments are spins alone, and a site's is that within a sphere whose radius is about 0.4 of its atom's shortest bond.", "A label such as S1 counts that element's sites, in the structure's order.", "The polarisation is averaged over about 0.1 eV.", "Moments that are too large can reverse the polarisation's sign, as they do in iron.", "In our tests r²SCAN made most magnetic metals' net moments too large, a few by over half. A weak moment can be several times too large, and even a large one may not be real.", "Without a U, r²SCAN can turn an insulating sulfide or selenide with moments into a metal, as r²SCAN did GaV₄S₈ in our tests, though most such metals had no gap in HSE06 either."], "caution": "Some of these results are doubtful; see the notes after them.", "structure": {"cell": {"a": 10.946, "b": 6.369, "c": 6.275}, "sites": [["Cu", "8b", 0.1687, 0.1643, 0], ["Mn", "4a", 0, 0.3304, 0.4903], ["S", "4a", 0, 0.3273, 0.8629], ["S", "8b", 0.1686, 0.164, 0.36]], "relaxed_in": "r²SCAN", "starting_structure": "a calculated one from the Alexandria database"}, "values": {"magnetic_order": "ferrimagnetic", "kind_of_order_is_decided_in_this_method": true, "net_moment_μB_per_formula_unit": 3.0, "magnetisation_T": 0.32, "site_moments_μB": {"Cu": -0.28, "Mn": 3.64, "S1": -0.11, "S2": -0.16}, "spin_polarisation_at_fermi_level_percent": 90, "list_of_orders": [{"order": "parallel spins on Mn with Cu opposed", "energy_meV_per_magnetic_atom": 0}, {"order": "spins opposed in none of the Mn–Mn pairs at 3.80 Å, none at 5.24 Å and half at 6.35 Å", "energy_meV_per_magnetic_atom": 44}, {"order": "spins opposed in half of the Mn–Mn pairs at 3.80 Å, half at 5.24 Å and none at 6.35 Å", "energy_meV_per_magnetic_atom": 46}, {"order": "spins opposed in none of the Mn–Mn pairs at 3.80 Å, none at 5.24 Å and all at 6.35 Å", "energy_meV_per_magnetic_atom": 71}, {"order": "spins opposed in all of the Mn–Mn pairs at 3.80 Å, none at 5.24 Å and half at 6.35 Å", "energy_meV_per_magnetic_atom": 89}]}, "ground_state": {"method": "r²SCAN", "program": "dft", "energy_above_hull_meV_per_atom": 29}, "notes_on_the_results": {"notes": ["By their coarse meshes of k-points, the list's energies can be several meV off.", "Another structure of this formula, one from Alexandria in space group Fdd2, lies 13 meV per atom below the crystal.", "This is the lowest state found from ten collinear starts. The list's distances and energies, per Mn, are from rougher runs with fewer k-points, on the structure relaxed from parallel spins. With the two compared states relaxed and with the full k-points, the best other state of short period whose large spins aren't parallel (spins opposed in half of the pairs at 3.80 Å, half at 5.24 Å and none at 6.35 Å) lies 44 meV per Mn higher. An order that turns over less often, as with two layers up and two down, or unevenly, as with one spin in four, lies closer to parallel spins, at +42 meV per Mn with the full k-points, but isn't counted as the best other state. The list leaves out further states, from +74 up.", "The minority spin has a gap of 1.57 eV, with the Fermi level within 0.05 eV of its lower edge."]}}